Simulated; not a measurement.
{"formula": "CuIrTeO6", "space_group": "C2/c", "property": "Mössbauer parameters", "of": {"nucleus": "193Ir"}, "method": {"name": "r²SCAN", "program": "dft", "known_error": "These runs use the DFT code's usual PAW data, as the ground state did."}, "notes": ["The hyperfine field rests on the calculated magnetic order, leaves out its orbital and dipolar parts, which can be as large, and isn't given as a value. It has hardly been tested at this nucleus, and may be several times off.", "Spin–orbit coupling is left out, which can move the gradients at and beside Ir and Te. In our tests it moved some heavy elements' by next to nothing, and Bi's in Bi₂Se₃ by over half.", "The gradients are those of the magnetic state, whose order, uneven filling of the orbitals or slight distortion can give a site a gradient or an asymmetry that the structure's symmetry forbids.", "The gradient at Ir depends on how its open d shell is filled, which spin–orbit coupling, left out here, can change. In our tests on four salts of Fe with nearly degenerate d orbitals, the splittings were mostly 1.6 to 3 times too large.", "The remaining notes are on the crystal's structure and ground state.", "The magnetic orders were compared without spin–orbit coupling, which is strong on Ir, and can change which is lowest.", "r²SCAN+U can choose the wrong magnetic order, or give one to a crystal that really has none.", "With a U, an order of the d orbitals can distort a crystal far more than it really does."], "caution": "The crystal's structure or ground state is in some doubt; see the notes after the results.", "values": {"sites": {"Ir": {"isomer_shift_mm_per_s": -0.79, "quadrupole_splitting_mm_per_s": 2.35, "Vzz_1e21_V_per_m2": 15.1, "asymmetry": 0.18, "Vzz_axis": "at 63° to its shortest bond (to O)", "contact_hyperfine_field_T": null}}}, "structure": {"cell": {"a": 5.285, "b": 8.73, "c": 8.865, "beta": 95.22}, "sites": [["Cu", "4a", 0, 0, 0], ["Ir", "4e", 0, 0.3273, 0.25], ["Te", "4e", 0, 0.6638, 0.25], ["O", "8f", 0.133, 0.4972, 0.1352], ["O", "8f", 0.1599, 0.1794, 0.6319], ["O", "8f", 0.1659, 0.1685, 0.1295]], "relaxed_in": "r²SCAN+U (U = 3 eV on Cu)", "starting_structure": "a calculated one from the Alexandria database"}, "ground_state": {"method": "r²SCAN+U", "program": "dft", "energy_above_hull_meV_per_atom": 96, "magnetic_order": "ferromagnetic", "kind_of_order_is_decided_in_this_method": false}, "notes_on_the_results": {"notes": ["The parameters are for atoms at rest. Velocities are for the γ ray of 73 keV. They are calculated without the U, on the structure and in the magnetic order that r²SCAN+U gave. The splitting has the sign of eQVzz, for the ground level's tabulated quadrupole moment Q of +751 mb (Stone, IAEA, INDC(NDS)-0833, 2021).", "At Ir the calculation gives a contact hyperfine field of −24.9 T, counted as positive along the crystal's net spin moment.", "By Löwdin's projections in the DFT code, Ir's d orbitals hold 6.96 electrons, and dxy + dx²−y² − (dxz + dyz)/2 − dz² is +0.01, with z along the axis of Vzz. These counts move charge from anions to cations, so they compare only between sites with like neighbours, and to about 0.03 electron. A positive imbalance makes Vzz more positive, but uneven p orbitals, which aren't counted, often outweigh it.", "The isomer shift is against Ir metal, from the density at the nucleus by a straight line that is fitted to the measured shifts of 7 sites. So few sites make the known error itself unsure, and five of them are complex ions, which we calculated in salts of our own choice.", "The remaining notes are on the crystal's structure and ground state.", "The crystal's relaxation began in space group P-31c with 18 atoms in the primitive cell, and didn't keep that symmetry.", "The magnetic order is undecided, since the lowest states are too close to rank with confidence.", "The electrons with a U may settle in several states, and this is the lowest that a search found in this cell.", "The crystal comes out as a metal with its U, which suits insulators: a U favours moments, and an order of charges or orbitals that would open a gap can be missed."]}, "run_times": {"this_property": ["r²SCAN single point with electric field gradients (18 atoms, 1,008 k-points, spin-polarised): 13 min on 16 vCPUs (Intel Xeon).", "r²SCAN single point with electric field gradients on a coarser k-mesh as a check (18 atoms, 500 k-points, spin-polarised): 6.6 min on 16 vCPUs (Intel Xeon).", "r²SCAN single point, 3 runs (18 atoms, spin-polarised): from 40 s (60 k-points) to 4.3 min (500 k-points) on 16 vCPUs (AMD EPYC), summing to 9.1 min.", "Together these used 7.7 vCPU-hours."]}}